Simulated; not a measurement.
{"formula": "Ho3Al2", "space_group": "P4_2/mnm", "property": "phonon-limited electrical resistivity", "method": {"name": "An attempt at harmonic phonons and their coupling to each spin's electrons by linear response in PBEsol, without spin–orbit coupling", "program": "our DFT code", "known_error": "It leaves out magnons and disorder of the spins, and in our tests it gave 0.24 to 0.79 times the measured resistivities of seven magnets that are ordered at 300 K, and Fe's current a polarisation of 21%, against 77% measured in a film (arXiv:2412.20531), but no crystal in those tests has 4f moments."}, "notes": ["It's in PBEsol since we don't run r²SCAN's linear response on magnets.", "The remaining notes are on the crystal's structure and ground state.", "Ho is calculated as trivalent, with its 4f electrons held in the core, so their moment and levels are left out. Its PAW file is pslibrary's, regenerated with an added f projector that was set by agreement with VASP."], "caution": "The crystal's structure or ground state is in some doubt; see the notes after the results.", "structure": {"cell": {"a": 8.17, "c": 7.557}, "sites": [["Ho", "4d", 0, 0.5, 0.25], ["Ho", "4f", 0.1511, 0.1511, 0], ["Ho", "4g", 0.2979, 0.7021, 0], ["Al", "8j", 0.3815, 0.3815, 0.1958]], "relaxed_in": "r²SCAN", "starting_structure": "a calculated one from the Materials Project"}, "values": {"resistivity_300K_microohm_cm": null}, "measured": ["The measured Curie temperature is 40 K (quoted by Yamamoto et al., arXiv:2208.04027, 2022). The calculation holds the 4f electrons of Ho in the core, and so leaves out their moments."], "ground_state": {"method": "r²SCAN", "program": "our DFT code", "energy_above_hull_meV_per_atom": 14, "magnetic_order_without_4f_moments": "antiferromagnetic"}, "notes_on_the_results": {"notes": ["No value is given. PBEsol loses its moments, so the response would be of another state than the ground state's. Either state may be the real one.", "The remaining notes are on the crystal's structure and ground state.", "Only some starts reach its moments, and DFT often gives such a metal moments that the real one lacks, so this one's may not be real. In the real crystal, ordered 4f spins can induce such weak moments, and set their order."]}, "run_times": {"this_property": ["Our DFT code, PBEsol single point (20 atoms, 3×3×3 k-mesh, spin-polarised): 75 s on 4 vCPUs (Intel Xeon).", "Our DFT code, PBEsol relaxation, 3 runs (20 atoms): from 57 s (200 k-points, 2 steps) to 3.7 min (200 k-points, spin-polarised, 2 steps) on 16 vCPUs (Intel Xeon), summing to 7.1 min.", "Together these used 2.0 vCPU-hours."]}}